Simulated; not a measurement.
{"formula": "LiGdCr2O8", "space_group": "I-4m2", "property": "electric field gradients and quadrupole couplings", "method": {"name": "r²SCAN", "program": "dft", "known_error": "In our tests on 74 crystals, none a known magnet or with a U, 83 quadrupole couplings lay typically 10% from the measured ones, but small ones can be far off, and in four salts with nearly degenerate d orbitals Fe's Mössbauer splittings were mostly 1.6 to 3 times too large."}, "notes": ["The gradients are for atoms at rest. Vzz is the tensor's principal value of largest size. A coupling is the size of eQVzz/h, for the isotope's tabulated quadrupole moment Q (Stone, IAEA, INDC(NDS)-0833, 2021). A site's number counts its element's sites in the structure's order.", "Spin–orbit coupling is left out, which can move the gradients at and beside Gd. In our tests it moved some heavy elements' by next to nothing, and Bi's in Bi₂Se₃ by over half.", "The gradient at Gd is less sure than the known error says: in our tests on three metals, Gd's was 0.4 to 1.6 times the measured one.", "The gradients are those of the magnetic state, whose order, uneven filling of the orbitals or slight distortion can give a site a gradient or an asymmetry that the structure's symmetry forbids. Where it makes a site's atoms differ, the largest is given. An NQR line leaves out the hyperfine field of that order, which would split it.", "The remaining notes are on the crystal's structure and ground state.", "The gap in r²SCAN is typically 20 to 30% too narrow, by our tests.", "r²SCAN can choose the wrong magnetic order, or give one to a crystal that really has none."], "caution": "The crystal's structure or ground state is in some doubt; see the notes after the results.", "values": {"sites": {"Li": {"Vzz_1e21_V_per_m2": 0.065, "asymmetry": 0.0, "Vzz_axis": "along c", "isotope": "7Li", "quadrupole_coupling_size_MHz": 0.063, "highest_NQR_line_MHz": 0.032}, "Gd": {"Vzz_1e21_V_per_m2": 6.62, "asymmetry": 0.0, "isotope": "155Gd", "quadrupole_coupling_size_MHz": 203, "highest_NQR_line_MHz": 102}, "Cr1": {"Vzz_1e21_V_per_m2": -0.77, "asymmetry": 0.0, "isotope": "53Cr", "quadrupole_coupling_size_MHz": 2.78, "highest_NQR_line_MHz": 1.39}, "Cr2": {"Vzz_1e21_V_per_m2": -2.02, "asymmetry": 0.0, "isotope": "53Cr", "quadrupole_coupling_size_MHz": 7.33, "highest_NQR_line_MHz": 3.67}, "O1": {"Vzz_1e21_V_per_m2": 3.85, "asymmetry": 0.02, "isotope": "17O", "quadrupole_coupling_size_MHz": 2.38, "highest_NQR_line_MHz": 0.715}, "O2": {"Vzz_1e21_V_per_m2": 3.26, "asymmetry": 0.53, "isotope": "17O", "quadrupole_coupling_size_MHz": 2.02, "highest_NQR_line_MHz": 0.578}}}, "structure": {"cell": {"a": 7.102, "c": 6.196}, "sites": [["Li", "2a", 0, 0, 0], ["Gd", "2c", 0, 0.5, 0.25], ["Cr", "2b", 0, 0, 0.5], ["Cr", "2d", 0, 0.5, 0.75], ["O", "8i", 0.1844, 0, 0.6577], ["O", "8i", 0.3182, 0, 0.0859]], "relaxed_in": "r²SCAN", "starting_structure": "a calculated one, made by putting other elements into a structure from the Materials Project or the Crystallography Open Database and relaxing it with the learned potential PET-OMat"}, "ground_state": {"method": "r²SCAN", "program": "dft", "energy_above_hull_meV_per_atom": 3, "magnetic_order": "ferromagnetic", "kind_of_order_is_decided_in_this_method": false}, "notes_on_the_results": {"notes": ["The remaining notes are on the crystal's structure and ground state.", "The magnetic order is undecided, since the lowest states are too close to rank with confidence."]}, "run_times": {"this_property": ["r²SCAN single point with electric field gradients (12 atoms, 256 k-points, spin-polarised): 2.4 min on 4 vCPUs (Intel Xeon)."]}}